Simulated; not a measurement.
{"formula": "Li2AcInS4", "space_group": "I-42m", "property": "Bader charges", "method": {"name": "r²SCAN, with Bader's analysis of the density", "program": "our DFT code", "known_error": "In our tests on over 100 crystals, our DFT code's and VASP's mean charges of an element differed by 0.01 e in the median, and by about 0.3 e at most, in perchlorates, where our DFT code's match a calculation with all the electrons."}, "notes": ["A Bader charge is not an oxidation state: in a salt it's usually smaller, and in an alloy it also counts how the atoms share the space.", "Our own script averages the atoms' charges, and gives any maximum of the density on a bond between two like atoms of a non-metal or metalloid to those atoms.", "The values leave out spin–orbit coupling.", "The remaining notes are on the crystal's structure and ground state.", "The gap in r²SCAN is typically 20 to 30% too narrow, by our tests."], "structure": {"cell": {"a": 6.748, "c": 7.817}, "sites": [["Li", "4d", 0, 0.5, 0.25], ["In", "2a", 0, 0, 0], ["Ac", "2b", 0, 0, 0.5], ["S", "8i", 0.2117, 0.2117, 0.1793]], "relaxed_in": "r²SCAN", "starting_structure": "a calculated one from the Alexandria database"}, "values": {"mean_charges_e": {"Li": 0.89, "In": 1.34, "Ac": 2.13, "S": -1.31}, "mean_basin_volumes_Å3": {"Li": 3.9, "In": 16.8, "Ac": 24.9, "S": 32.2}}, "ground_state": {"method": "r²SCAN", "program": "our DFT code", "energy_above_hull_meV_per_atom": 23, "magnetic_order": "none"}, "run_times": {"this_property": ["Our DFT code, r²SCAN single point with Bader charges (8 atoms, 6×6×6 k-mesh): 21 s on 4 vCPUs (Intel Xeon)."]}}